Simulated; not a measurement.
{"series": "Loss of NCMe from MCl(NCMe) as a neutral molecule, in the gas", "what_changes": "the central atom, M", "about": "These values are gathered from the members' own records, and the series may have further members that aren't given here. A pair of members is compared in the methods that have both. The methods disagree on it if two put it in opposite orders, each by more than any stated margin, and it's otherwise too close to tell if one is within that margin. Signs are counted likewise. A percentage is null where the mean size is within the margin. Agreement between methods doesn't show that they're right.", "quantities": [{"quantity": "the reaction's enthalpy at 298 K, in kJ/mol", "methods_and_checks": ["Single points, in Gaussian bases, on PBE0-D3(BJ) structures, with shared vibrational and spin–orbit terms. CCSD(T) is in a triple-zeta basis, with MP2's correction to quadruple zeta. A member may never have been made. The check that follows covers only the members that are marked as within it. On 25 measured binding enthalpies of neutral ligands (mostly CO on transition metals, and amines and ethers on group 13), ωB97M-V is off by a mean of 13 kJ/mol (12%), and misses the marks that were set beforehand."], "members": [{"member": "CuCl(NCMe)", "note": "It's within the check. ωB97M-V's reaction energy is 27 kJ/mol below CCSD(T)'s 191 (both electronic), so the main value is unsure.", "ωB97M-V": 159.5, "PBE0-D3(BJ)": 173.4, "r²SCAN-D4": 203.1, "ωB97M(2)": 191.6, "CCSD(T)": 186.2}, {"member": "AgCl(NCMe)", "ωB97M-V": 106.4, "PBE0-D3(BJ)": 115.6, "r²SCAN-D4": 128.5, "ωB97M(2)": 119.0, "CCSD(T)": 118.4}, {"member": "AuCl(NCMe)", "note": "It's within the check. ", "ωB97M-V": 166.6, "PBE0-D3(BJ)": 183.6, "r²SCAN-D4": 197.3, "ωB97M(2)": 181.7, "CCSD(T)": 176.9}], "agreement": {"margin": 4.0, "all methods": {"on_each_member's_sign": {"agree": 3, "disagree": 0}, "on_each_pair's_order": {"agree": 2, "disagree": 1}}, "PBE0-D3(BJ) against ωB97M-V": {"on_each_member's_sign": {"agree": 3, "disagree": 0}, "on_each_pair's_order": {"agree": 3, "disagree": 0}, "mean_difference": 13.4, "mean_absolute_difference_as_percent_of_the_mean_size": 9.3, "mean_absolute_difference_in_changes_between_members_as_percent_of_their_mean_size": 13.0}, "r²SCAN-D4 against ωB97M-V": {"on_each_member's_sign": {"agree": 3, "disagree": 0}, "on_each_pair's_order": {"agree": 2, "disagree": 1}, "mean_difference": 32.1, "mean_absolute_difference_as_percent_of_the_mean_size": 22.3, "mean_absolute_difference_in_changes_between_members_as_percent_of_their_mean_size": 35.7}, "ωB97M(2) against ωB97M-V": {"on_each_member's_sign": {"agree": 3, "disagree": 0}, "on_each_pair's_order": {"agree": 2, "disagree": 1}, "mean_difference": 19.9, "mean_absolute_difference_as_percent_of_the_mean_size": 13.8, "mean_absolute_difference_in_changes_between_members_as_percent_of_their_mean_size": 32.4}, "CCSD(T) against ωB97M-V": {"on_each_member's_sign": {"agree": 3, "disagree": 0}, "on_each_pair's_order": {"agree": 2, "disagree": 1}, "mean_difference": 16.3, "mean_absolute_difference_as_percent_of_the_mean_size": 11.3, "mean_absolute_difference_in_changes_between_members_as_percent_of_their_mean_size": 27.2}}}, {"quantity": "the length of the bond that breaks, in Å", "methods_and_checks": ["Relaxed in PBE0-D3(BJ), in the DFT code. On 33 measured gas-phase bond lengths, PBE0-D3(BJ) is off by a mean of 0.009 Å (0.5%), and passes the marks that were set beforehand."], "members": [{"member": "CuCl(NCMe)", "PBE0-D3(BJ)": 1.811}, {"member": "AgCl(NCMe)", "PBE0-D3(BJ)": 2.071}, {"member": "AuCl(NCMe)", "PBE0-D3(BJ)": 1.959}]}]}